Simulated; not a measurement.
{"formula": "KSrPd4", "space_group": "F-43m", "property": "relaxed structure and formation energy", "method": {"name": "r²SCAN", "program": "dft", "known_error": "On alloys and other crystals with few anions or none in our tests, it missed measured formation enthalpies by 0.05 eV per atom and volumes by 1.5% on average. Its competing phases and elements may have used any of our builds. Put on one zero, their energies agreed within 0.13 meV per atom in nine of ten, but about one magnetic run in fifty ended in another state."}, "notes": ["A learned potential took the relaxation's first steps, and DFT finished it. No distortion of lower symmetry was looked for, except any that an order of spins or orbitals brings, so the crystal may be unstable against one.", "The hull is built from a list of measured and predicted phases of these elements, in the same method. Most of those were relaxed by a learned potential and then loosely by DFT, which in a few left the potential's cell as it was.", "In our tests the cohesive energies of 22 transition metals missed by 0.4 eV per atom on average, and a compound carries its elements' errors in proportion.", "The states at the Fermi level are averaged over about 0.1 eV.", "The formation energy is relative to bcc K, fcc Sr (ferromagnetic in r²SCAN, unlike the real metal; the moments lower that metal by about 8 meV per Sr atom) and fcc Pd (ferromagnetic in r²SCAN, unlike the real metal; the moments lower that metal by about 10 meV per Pd atom).", "Our list of phases has no other structure of this formula, so none was compared."], "values": {"formation_energy_eV_per_atom": -0.403, "energy_above_hull_meV_per_atom": 0, "cohesive_energy_eV_per_atom": 3.58, "band_gap_eV": 0.0, "states_at_fermi_level_per_eV_per_atom": 0.46, "unenhanced_sommerfeld_coefficient_mJ_per_K2_per_mol_of_atoms": 1.08, "density_g_per_cm3": 7.66, "volume_Å3_per_atom": 19.96, "magnetic_order": "none", "dimensions_of_bonding": 3, "is_polar": false, "nearest_neighbours_Å": {"Pd–Pd": 2.76, "K–Pd": 3.24, "Sr–Pd": 3.24}, "neighbours": {"K": "12 Pd at 3.24 Å and 4 Sr at 3.39 Å", "Sr": "12 Pd at 3.24 Å and 4 K at 3.39 Å", "Pd": "6 Pd (3 at 2.76 and 3 at 2.77 Å), 3 Sr at 3.24 Å and 3 K at 3.24 Å [icosahedron]"}, "lowest_mixture_of_other_formulas": [{"formula": "K3SrPd8", "space_group": "R3m", "share_of_atoms": 0.5, "formation_energy_eV_per_atom": -0.235, "structure_is_from": "Alexandria"}, {"formula": "KSr3Pd8", "space_group": "R3m", "share_of_atoms": 0.5, "formation_energy_eV_per_atom": -0.545, "structure_is_from": "Alexandria"}], "energy_above_that_mixture_meV_per_atom": -13}, "structure": {"cell": {"a": 7.825}, "sites": [["K", "4a", 0, 0, 0], ["Sr", "4c", 0.25, 0.25, 0.25], ["Pd", "16e", 0.6249, 0.6249, 0.6249]], "relaxed_in": "r²SCAN", "before_relaxation": {"source": "a calculated one from the Open Quantum Materials Database", "space_group": "F-43m", "cell": {"a": 7.902}, "sites": [["K", "4a", 0, 0, 0], ["Sr", "4c", 0.25, 0.25, 0.25], ["Pd", "16e", 0.6249, 0.6249, 0.6249]]}}, "notes_on_the_results": {"notes": ["The relaxed crystal is itself among the listed phases, one from OQMD.", "No lower state came from starting with parallel spins."]}, "run_times": {"relaxation_and_ground_state": ["The learned potential PET-MAD, first guess at the structure, which DFT may not use (6 atoms): 34 s on 4 vCPUs (AMD EPYC).", "r²SCAN single point, 5 runs (6 atoms): from 5 s (7×7×7 k-mesh, light settings) to 18 s (7×7×7 k-mesh, spin-polarised, light settings) on 4 vCPUs (Intel Xeon), summing to 53 s.", "r²SCAN relaxation (6 atoms, 7×7×7 k-mesh, 4 steps): 11 s on 4 vCPUs (Intel Xeon).", "r²SCAN single point with band energies (6 atoms, 7×7×7 k-mesh, bands at 72 k-points): 17 s on 4 vCPUs (Intel Xeon).", "Together these used 7.7 vCPU-minutes."]}}